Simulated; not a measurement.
{"formula": "Cs2SrCaF6", "space_group": "P4/mmm", "property": "effective masses", "method": {"name": "r²SCAN without spin–orbit coupling or phonons, as the bare bands' conductivity masses, averaged over each edge's carriers at 300 K", "program": "The DFT code and BoltzTraP2 26.3.1", "known_error": "In our tests against HSE06 with spin–orbit coupling, r²SCAN's mean masses were 8% off for the electrons of 12 semiconductors and 13% off for the holes of nine, which were mostly too light."}, "notes": ["A carrier's mass is the harmonic mean over directions.", "The distance to the next band is the least at one k-point, among the states within 0.1 eV of the edge.", "Values are capped at 50 mₑ. A heavier mass is only rough, and the interpolation's noise can make it far too light.", "The remaining notes are on the crystal's structure and ground state.", "The gap of a halide in r²SCAN is typically 25 to 35% too narrow, by our tests."], "values": {"electron_mass_mₑ": 0.47, "electron_density_of_states_mass_mₑ": 0.46, "effective_density_of_conduction_states_at_300_K_per_cm3": 7.9e+18, "conduction_bottom_at": "Γ", "distance_to_the_next_conduction_band_eV": 0.97, "hole_mass_mₑ": 1.6, "hole_masses_by_direction_mₑ": {"in the ab plane": 1.1, "along c": "over 50"}, "hole_density_of_states_mass_mₑ": 15, "effective_density_of_valence_states_at_300_K_per_cm3": 1.4e+21, "valence_top_at": "Γ", "distance_to_the_next_valence_band_eV": 0.0}, "structure": {"cell": {"a": 4.653, "c": 9.263}, "sites": [["Cs", "2g", 0, 0, 0.2575], ["Sr", "1c", 0.5, 0.5, 0], ["Ca", "1d", 0.5, 0.5, 0.5], ["F", "2e", 0, 0.5, 0.5], ["F", "2f", 0, 0.5, 0], ["F", "2h", 0.5, 0.5, 0.2608]], "relaxed_in": "r²SCAN", "starting_structure": "a calculated one from the Alexandria database"}, "ground_state": {"method": "r²SCAN", "program": "dft", "energy_above_hull_meV_per_atom": 21, "magnetic_order": "none"}, "notes_on_the_results": {"notes": ["Holes, whose edge lies at Γ: 1.05 mₑ in the ab plane and over 140 along c, with a harmonic mean of 1.57. Their density-of-states mass, with all bands and valleys, is 14.7 mₑ. Two bands meet at the edge, to within 5 meV."]}, "run_times": {"this_property": ["r²SCAN single point with band energies, 2 runs (10 atoms, 75 k-points): 14 s (bands at 1 k-point) and 27 s (bands at 40 k-points) on 4 vCPUs (Intel Xeon).", "r²SCAN single point with band energies, 5 runs (10 atoms, 75 k-points): from 5 s (bands at 199 k-points) to 19 s (bands at 320 k-points) on 16 vCPUs, summing to 46 s.", "BoltzTraP2, band interpolation and Boltzmann transport (10 atoms, 13 bands, 576 irreducible k-points): 19 s on 4 vCPUs (Intel Xeon).", "Together these used 16 vCPU-minutes."]}}